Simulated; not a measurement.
{"formula": "RbSeF6", "space_group": "R-3m", "property": "refractive index and optical absorption", "method": {"name": "r²SCAN by independent particles, moved to HSE06's gap, without excitons, local fields, phonons or spin–orbit coupling", "program": "dft", "known_error": "We have no test on magnets, and in our tests on 54 other crystals with direct gaps over 1.2 eV, it missed the refractive index measured below the gap by 3% on average."}, "notes": ["The onsets share the error of HSE06's gap. We have no test on such magnets, and in our tests on 44 magnetic insulators of 3d metals HSE06 missed the measured gap by 0.7 eV on average.", "The remaining notes are on the crystal's structure and ground state.", "r²SCAN can choose the wrong magnetic order, or give one to a crystal that really has none."], "caution": "Some of these results are doubtful; see the notes after them.", "structure": {"cell": {"a": 7.691, "c": 7.534}, "sites": [["Rb", "3a", 0, 0, 0], ["Se", "3b", 0, 0, 0.5], ["F", "18h", 0.111, 0.889, 0.6426]], "relaxed_in": "r²SCAN", "starting_structure": "a calculated one from the Alexandria database"}, "values": {"refractive_index_at_long_wavelengths": 1.58, "electronic_permittivity": 2.49, "refractive_index_at_589_nm": 1.24, "refractive_index_at_589_nm_by_polarisation": {"across c": 1.29, "along c": 1.12}, "birefringence_at_long_wavelengths": 0.033, "birefringence_at_589_nm": 0.173, "abbe_number": null, "onset_of_direct_absorption_at_1_per_μm_eV": 1.78, "onset_above_band_gap_eV": 0.03, "onset_of_direct_absorption_at_10_per_μm_eV": 1.92, "direct_absorption_at_589_nm_per_μm": 0.47, "efficiency_of_an_ideal_solar_cell_0.5_μm_thick_by_direct_absorption_percent": 9.5}, "ground_state": {"method": "r²SCAN", "program": "dft", "energy_above_hull_meV_per_atom": 37, "magnetic_order": "antiferromagnetic", "kind_of_order_is_decided_in_this_method": false}, "notes_on_the_results": {"notes": ["Every transition is moved up by 1.01 eV, which makes the least direct gap 1.76 eV, as in HSE06. That is also its band gap, to within 0.02 eV.", "The transition across r²SCAN's least direct gap is forbidden or nearly so: its Kane energy 2|p|²/m is under 0.01 eV. No transition at that point up to 3.0 eV higher has a mean Kane energy of 1 eV.", "The polarisations' onsets lie close together: their spread, from where one reaches 1 per μm to where all do, is 0.03 eV.", "Up to 9 eV, the mean ε₂, smoothed by 0.1 eV, has peaks of 1.5 at 2.0 eV, 1.1 at 5.7 eV and 4.7 at 6.8 eV.", "Light of 589 nm lies above the direct gap, so the index there is the real part of a complex one, which we haven't tested and which can change fast with the wavelength. The mean index doesn't rise from 656 nm to 486, where it is 2.14 and 1.50, so it has no Abbe number.", "Sunlight (AM1.5G) offers 21.0 mA/cm² above the band gap of 1.75 eV, of which a film 500 nm thick on a mirror, with no reflection at its front, absorbs 7.2. With only the radiative loss of a perfect absorber with that gap, a film's efficiency would be 9.5%. That is as uncertain as the absorption near the edge.", "The shift exceeds the gap that it corrects, so the strength of the absorption near the edge is uncertain. Where that absorption is strong, the index is uncertain too, even at long wavelengths. In a magnet one shift for all transitions is crude, and those within an ion's own shell, which colour many such crystals, are missing.", "The remaining notes are on the crystal's structure and ground state.", "The magnetic order is undecided, since the lowest states are too close to rank with confidence.", "The gap depends on the order: in r²SCAN and on the same k-points, another state, with a net moment of 1.0 μB per formula unit, has a gap that is 0.37 eV narrower.", "Where a spin is spread over several atoms, as here, the gap in r²SCAN was typically about half of HSE06's in our tests."]}, "run_times": {"this_property": ["HSE06 single point with band energies (32 atoms, 16 k-points, bands at 2 k-points, spin-polarised): 72 s on 16 vCPUs (AMD EPYC).", "r²SCAN single point with independent-particle optics (32 atoms, 108 k-points, 239 bands, k·p interpolation between the k-points, spin-polarised): 37 s on 16 vCPUs (AMD EPYC).", "r²SCAN single point with independent-particle optics (32 atoms, 108 k-points, 1 k-point for the optics, 43 empty bands, spin-polarised): 29 s on 16 vCPUs (AMD EPYC).", "Together these used 37 vCPU-minutes."]}}